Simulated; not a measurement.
{"material": "amorphous Ga₂Hf₂O₇ on InGaAs₂", "family": "amorphous insulators on silicon, germanium and other cubic channels", "design": {"channel": "InGaAs2", "host": "Ga", "guest": "Hf", "share": 0.5, "nitrogen": 0}, "what": "one cell of amorphous Ga₂Hf₂O₇", "formula": "Ga20Hf20O70", "method": "Quenched from the melt with the learned potential PET-MAD, which also gave the vibrations, and relaxed with its cell in r²SCAN (our DFT code). The gap with vibrations is from one snapshot, so its difference from the gap at rest is noisy. A gap is at Γ. It passes over one filled level for every 20 anions, and up to as many empty ones that are spread over fewer than ten atoms. The optical permittivity is from r²SCAN in VASP.", "check_against_measurements": {"summary": "This method failed its check, against internal photoemission from one group on 12 channels and photoemission from seven groups on silicon. Between channels, a change in the insulator's conduction edge over the channel's valence edge was 0.68 eV off (root mean square), where 0.5 was allowed and predicting no change gives 0.70. A change of insulator was 0.69 eV off for electrons, against 0.64, and 0.87 for holes, against 0.92. Without silica, both were about twice as far off as predicting no change. Against internal photoemission, the conduction edges of insulators other than silica lay 0.5 eV too low on silicon, on average, and 0.5 eV too high on germanium. Barriers for holes were 0.7 eV too high on average, and Al₂O₃'s and HfO₂'s on silicon 0.9 to 2.3 eV too high. Nine of the alloy channels weren't compared, SiGe among them. The channel's gap, which the barrier for electrons subtracts, is unchecked, as are the density, the permittivity and the bonds.", "properties": {}}, "caveats": ["By our own rule, a cell is partly crystallised if its cations' strongest Bragg peak is over half a perfect crystal's. Glassy ones have 0.15 to 0.4 of it, and some lie between.", "The hybrid's gaps of these glasses can miss those of real films by about 2 eV either way. Silica's is 9.9 eV against a measured 8.9 (Afanas'ev and Stesmans, 2000)."], "quench_ps": 14.7, "partly_crystallised": false, "density_g_cm3": 7.342, "optical_permittivity_zz": 3.841, "gap_ev": {"r2scan": 3.725, "hse06": 4.812, "dielectric_dependent_pbe0": 5.654, "dielectric_dependent_pbe0_with_vibrations": 5.465}, "cations": {"Ga": {"anions_around": 4.25, "median_bond_angstrom": 1.866}, "Hf": {"anions_around": 6.5, "median_bond_angstrom": 2.118}}, "largest_force_left_ev_angstrom": 0.029, "structure_from_learned_potential": {"lattice_angstrom": [[11.137, 0.0, 0.0], [0.0, 11.137, 0.0], [0.0, 0.0, 11.137]], "sites_fractional": [["Ga", 0.7703, 0.9837, 0.5954], ["O", 0.4082, 0.1975, 0.8435], ["O", 0.8187, 0.0509, 0.4503], ["Ga", 0.3744, 0.9161, 0.8234], ["O", 0.8882, 0.3488, 0.4229], ["O", 0.9249, 0.5713, 0.2871], ["O", 0.791, 0.8192, 0.6171], ["Hf", 0.474, 0.4097, 0.4467], ["O", 0.7683, 0.6779, 0.8515], ["O", 0.2628, 0.9982, 0.9125], ["O", 0.2015, 0.588, 0.275], ["O", 0.5432, 0.7778, 0.6434], ["O", 0.6633, 0.4062, 0.4513], ["O", 0.8297, 0.1279, 0.0072], ["Hf", 0.2059, 0.1397, 0.5187], ["Ga", 0.4176, 0.2132, 0.0073], ["Hf", 0.5738, 0.6215, 0.1935], ["O", 0.6168, 0.0435, 0.596], ["Ga", 0.1511, 0.9733, 0.2898], ["Hf", 0.1957, 0.4388, 0.6552], ["O", 0.6874, 0.9221, 0.9374], ["Ga", 0.6901, 0.0422, 0.0412], ["Ga", 0.8476, 0.9761, 0.3021], ["O", 0.2193, 0.7456, 0.9376], ["Hf", 0.1413, 0.9061, 0.0189], ["O", 0.0295, 0.2117, 0.8481], ["O", 0.5021, 0.7851, 0.2258], ["O", 0.7679, 0.2895, 0.2191], ["O", 0.0242, 0.9316, 0.8972], ["Hf", 0.8987, 0.6941, 0.6944], ["Hf", 0.1759, 0.2114, 0.152], ["O", 0.1769, 0.7411, 0.4308], ["O", 0.4575, 0.5467, 0.3171], ["O", 0.941, 0.5366, 0.004], ["Ga", 0.8866, 0.2137, 0.1344], ["Ga", 0.2635, 0.4951, 0.1516], ["O", 0.3659, 0.2483, 0.4543], ["Hf", 0.3968, 0.6507, 0.6316], ["O", 0.248, 0.8589, 0.2213], ["O", 0.3539, 0.1288, 0.136], ["O", 0.0246, 0.6738, 0.8285], ["Hf", 0.7675, 0.5356, 0.9681], ["Ga", 0.9608, 0.3607, 0.5808], ["O", 0.9759, 0.6541, 0.5428], ["O", 0.2164, 0.6151, 0.676], ["Ga", 0.0692, 0.6432, 0.9898], ["Ga", 0.9157, 0.1825, 0.4191], ["Hf", 0.3247, 0.7189, 0.3073], ["Hf", 0.5346, 0.1629, 0.714], ["O", 0.7081, 0.9815, 0.2045], ["Ga", 0.1579, 0.8705, 0.5295], ["O", 0.6807, 0.4706, 0.144], ["O", 0.2316, 0.2404, 0.99], ["Hf", 0.0651, 0.5932, 0.4062], ["Hf", 0.6652, 0.6997, 0.5233], ["Ga", 0.5864, 0.9094, 0.2898], ["O", 0.2192, 0.1299, 0.3247], ["Hf", 0.4756, 0.9219, 0.5432], ["O", 0.8162, 0.3061, 0.6627], ["O", 0.0595, 0.8398, 0.6648], ["O", 0.0302, 0.7621, 0.0947], ["O", 0.1548, 0.0629, 0.6888], ["O", 0.635, 0.8585, 0.4388], ["O", 0.4042, 0.7531, 0.47], ["O", 0.1049, 0.0339, 0.138], ["O", 0.521, 0.3026, 0.285], ["O", 0.4797, 0.372, 0.0277], ["O", 0.6498, 0.4545, 0.8265], ["O", 0.2955, 0.9732, 0.513], ["O", 0.873, 0.0513, 0.7111], ["O", 0.9362, 0.1195, 0.2657], ["O", 0.2535, 0.2593, 0.6462], ["Hf", 0.2185, 0.1886, 0.8135], ["O", 0.6871, 0.6221, 0.3473], ["O", 0.2683, 0.3481, 0.2189], ["Hf", 0.7781, 0.4527, 0.3198], ["Hf", 0.8406, 0.2044, 0.8274], ["O", 0.551, 0.5586, 0.5739], ["O", 0.5331, 0.3184, 0.6235], ["O", 0.8491, 0.3633, 0.9154], ["O", 0.1642, 0.5078, 0.0187], ["O", 0.775, 0.58, 0.6199], ["O", 0.3427, 0.4899, 0.5472], ["O", 0.579, 0.1639, 0.0696], ["O", 0.5785, 0.6175, 0.9938], ["O", 0.0219, 0.2983, 0.0957], ["O", 0.4693, 0.8134, 0.9161], ["O", 0.0342, 0.2097, 0.53], ["Ga", 0.6428, 0.7699, 0.9258], ["Ga", 0.1644, 0.7416, 0.7672], ["O", 0.4054, 0.5778, 0.8243], ["O", 0.377, 0.6187, 0.1132], ["O", 0.7551, 0.6848, 0.1066], ["O", 0.078, 0.9851, 0.4374], ["Ga", 0.5083, 0.4789, 0.9052], ["O", 0.4829, 0.0147, 0.3655], ["Ga", 0.6121, 0.3115, 0.1446], ["Ga", 0.8944, 0.7162, 0.1889], ["Hf", 0.6794, 0.4256, 0.6455], ["Ga", 0.021, 0.9878, 0.7454], ["O", 0.2015, 0.3783, 0.8247], ["O", 0.3098, 0.8085, 0.7122], ["O", 0.0144, 0.439, 0.7182], ["O", 0.6661, 0.1716, 0.8229], ["Ga", 0.3758, 0.682, 0.9577], ["O", 0.0975, 0.4427, 0.4967], ["O", 0.9138, 0.8323, 0.3009], ["Hf", 0.0429, 0.3863, 0.9243], ["Hf", 0.409, 0.1642, 0.3031], ["O", 0.4323, 0.011, 0.7043]]}, "structure_after_r2scan": {"lattice_angstrom": [[11.348, 0.234, 0.119], [0.234, 11.059, 0.131], [0.119, 0.131, 10.973]], "sites_fractional": [["Ga", 0.7751, 0.9655, 0.6149], ["O", 0.4034, 0.2026, 0.8448], ["O", 0.83, 0.0333, 0.4689], ["Ga", 0.3733, 0.9183, 0.8251], ["O", 0.887, 0.331, 0.4143], ["O", 0.9172, 0.5661, 0.2805], ["O", 0.7859, 0.7984, 0.6227], ["Hf", 0.4753, 0.4058, 0.4483], ["O", 0.7665, 0.6681, 0.8463], ["O", 0.2626, 0.0, 0.9186], ["O", 0.2015, 0.5973, 0.2757], ["O", 0.5398, 0.774, 0.6431], ["O", 0.6609, 0.3979, 0.446], ["O", 0.8321, 0.1214, 0.0101], ["Hf", 0.2145, 0.1473, 0.5209], ["Ga", 0.4443, 0.207, 0.0026], ["Hf", 0.5721, 0.6202, 0.1942], ["O", 0.6224, 0.0306, 0.6067], ["Ga", 0.1616, 0.9809, 0.2905], ["Hf", 0.1817, 0.4549, 0.6368], ["O", 0.6798, 0.9225, 0.9323], ["Ga", 0.7012, 0.0315, 0.0442], ["Ga", 0.8452, 0.9579, 0.3191], ["O", 0.2162, 0.7446, 0.9416], ["Hf", 0.1455, 0.9085, 0.0264], ["O", 0.0225, 0.2138, 0.8448], ["O", 0.5, 0.7867, 0.2216], ["O", 0.7648, 0.2795, 0.219], ["O", 0.0292, 0.9404, 0.9069], ["Hf", 0.9041, 0.6552, 0.6927], ["Hf", 0.1769, 0.221, 0.1543], ["O", 0.1777, 0.7562, 0.4225], ["O", 0.4545, 0.5513, 0.3205], ["O", 0.9361, 0.5395, 0.0049], ["Ga", 0.887, 0.1969, 0.1428], ["Ga", 0.2614, 0.5002, 0.1536], ["O", 0.3717, 0.2449, 0.4539], ["Hf", 0.3967, 0.6493, 0.6341], ["O", 0.2501, 0.8623, 0.2108], ["O", 0.3517, 0.1427, 0.1225], ["O", 0.0259, 0.6781, 0.8274], ["Hf", 0.7666, 0.528, 0.9684], ["Ga", 0.9556, 0.3705, 0.563], ["O", 0.9842, 0.6832, 0.5391], ["O", 0.2162, 0.6234, 0.672], ["Ga", 0.0632, 0.6448, 0.9901], ["Ga", 0.9307, 0.1589, 0.4313], ["Hf", 0.3261, 0.7192, 0.3086], ["Hf", 0.5391, 0.1569, 0.7164], ["O", 0.7176, 0.9646, 0.2074], ["Ga", 0.1645, 0.8786, 0.5301], ["O", 0.6846, 0.4691, 0.1451], ["O", 0.1977, 0.262, 0.9845], ["Hf", 0.0518, 0.6237, 0.3889], ["Hf", 0.6658, 0.6948, 0.5249], ["Ga", 0.5855, 0.9052, 0.2844], ["O", 0.2287, 0.1337, 0.3241], ["Hf", 0.4773, 0.9211, 0.5433], ["O", 0.8239, 0.3042, 0.6619], ["O", 0.0757, 0.8565, 0.6688], ["O", 0.0222, 0.7623, 0.0986], ["O", 0.1601, 0.0753, 0.6939], ["O", 0.6332, 0.8545, 0.4359], ["O", 0.4015, 0.7556, 0.4712], ["O", 0.1106, 0.0461, 0.1403], ["O", 0.5195, 0.307, 0.2818], ["O", 0.4979, 0.3647, 0.0232], ["O", 0.6551, 0.451, 0.8212], ["O", 0.2988, 0.9758, 0.5128], ["O", 0.8743, 0.0458, 0.7206], ["O", 0.9286, 0.0975, 0.2735], ["O", 0.2501, 0.2749, 0.642], ["Hf", 0.2146, 0.2037, 0.8113], ["O", 0.6827, 0.6175, 0.3438], ["O", 0.2719, 0.3505, 0.2218], ["Hf", 0.7794, 0.4442, 0.3164], ["Hf", 0.8416, 0.2043, 0.8278], ["O", 0.5516, 0.5538, 0.5784], ["O", 0.5359, 0.3114, 0.622], ["O", 0.8492, 0.3606, 0.9247], ["O", 0.1552, 0.5059, 0.0287], ["O", 0.7809, 0.5603, 0.5952], ["O", 0.3429, 0.4908, 0.5476], ["O", 0.5842, 0.1508, 0.0837], ["O", 0.5808, 0.612, 0.9921], ["O", 0.0109, 0.2963, 0.1188], ["O", 0.4704, 0.8133, 0.919], ["O", 0.0432, 0.2193, 0.5297], ["Ga", 0.6468, 0.7666, 0.9303], ["Ga", 0.164, 0.7482, 0.7699], ["O", 0.4056, 0.5764, 0.8262], ["O", 0.3772, 0.6157, 0.1111], ["O", 0.7447, 0.6933, 0.0992], ["O", 0.0829, 0.9992, 0.4376], ["Ga", 0.5166, 0.4812, 0.9028], ["O", 0.4846, 0.0175, 0.359], ["Ga", 0.6185, 0.3077, 0.1449], ["Ga", 0.8821, 0.7133, 0.1816], ["Hf", 0.6796, 0.4166, 0.6397], ["Ga", 0.0289, 0.9971, 0.7522], ["O", 0.1668, 0.3935, 0.8104], ["O", 0.3147, 0.8066, 0.7207], ["O", 0.9881, 0.4766, 0.6883], ["O", 0.6662, 0.1755, 0.8254], ["Ga", 0.3745, 0.6858, 0.9556], ["O", 0.0872, 0.4642, 0.477], ["O", 0.9081, 0.8074, 0.3132], ["Hf", 0.0379, 0.3801, 0.9455], ["Hf", 0.4108, 0.1709, 0.2937], ["O", 0.428, 0.0163, 0.7026]]}, "run_times": ["r²SCAN and HSE06 on the channel's crystal in our DFT code (8 atoms): 279 s on 16 vCPUs (AMD EPYC).", "melt, quench and vibrations of the glass with PET-MAD, 6 runs (110 atoms): 1,076 to 1,685 s each on 4 vCPUs (Intel Xeon).", "r²SCAN relaxation of the glass in our DFT code, 6 runs (110 atoms): 216 to 539 s each on 16 vCPUs (AMD EPYC).", "levels of the glass in our DFT code, once with HSE06 and twice with dielectric-dependent PBE0, 6 runs (110 atoms): 463 to 854 s each on 16 vCPUs (AMD EPYC, Intel Xeon).", "melt and quench of the insulator on the channel with PET-MAD, 10 runs (254 atoms): 666 to 1,337 s each on 16 vCPUs (AMD EPYC, Intel Xeon).", "r²SCAN relaxation of the stack in our DFT code, 10 runs (254 atoms): 360 to 1,750 s each on 16 vCPUs (AMD EPYC, Intel Xeon)."]}